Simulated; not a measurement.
{"formula": "Ba2Zn15In2", "space_group": "R-3m", "property": "electric field gradients and quadrupole couplings", "method": {"name": "r²SCAN", "program": "dft", "known_error": "In our tests on 74 crystals, 83 quadrupole couplings of various elements lay typically 10% from the measured ones, and within 25% four times in five, though small ones can be far off."}, "notes": ["The gradients are for atoms at rest. Vzz is the tensor's principal value of largest size. A coupling is the size of eQVzz/h, for the isotope's tabulated quadrupole moment Q (Stone, IAEA, INDC(NDS)-0833, 2021). A site's number counts its element's sites in the structure's order.", "Spin–orbit coupling is left out, which can move the gradients at and beside In. In our tests it moved some heavy elements' by next to nothing, and Bi's in Bi₂Se₃ by over half."], "caution": "Some of these results are doubtful; see the notes after them.", "values": {"sites": {"Ba": {"Vzz_1e21_V_per_m2": 0.73, "asymmetry": 0.0, "isotope": "137Ba", "quadrupole_coupling_size_MHz": 4.19, "highest_NQR_line_MHz": 2.1}, "Zn1": {"Vzz_1e21_V_per_m2": -1.85, "asymmetry": 0.61, "isotope": "67Zn", "quadrupole_coupling_size_MHz": 5.47, "highest_NQR_line_MHz": 1.54}, "Zn2": {"Vzz_1e21_V_per_m2": 3.42, "asymmetry": 0.79, "isotope": "67Zn", "quadrupole_coupling_size_MHz": 10.1, "highest_NQR_line_MHz": 2.76}, "Zn3": {"Vzz_1e21_V_per_m2": -1.13, "asymmetry": 0.7, "isotope": "67Zn", "quadrupole_coupling_size_MHz": 3.34, "highest_NQR_line_MHz": 0.929}, "In": {"Vzz_1e21_V_per_m2": -5.79, "asymmetry": 0.0, "Vzz_axis": "along c (towards a neighbouring In)", "isotope": "115In", "quadrupole_coupling_size_MHz": 108, "highest_NQR_line_MHz": 18.0}}}, "structure": {"cell": {"a": 9.415, "c": 13.621}, "sites": [["Ba", "6c", 0, 0, 0.3426], ["Zn", "9d", 0.5, 0, 0.5], ["Zn", "18f", 0.2926, 0, 0], ["Zn", "18h", 0.163, 0.837, 0.4925], ["In", "6c", 0, 0, 0.1035]], "relaxed_in": "r²SCAN", "starting_structure": "a guess, made by putting other elements into a known structure and scaling its cell"}, "ground_state": {"method": "r²SCAN", "program": "dft", "energy_above_hull_meV_per_atom": 116, "magnetic_order": "none"}, "notes_on_the_results": {"notes": ["By Löwdin's projections, In's p orbital along the axis of Vzz holds 0.96 electrons, and the two across it 1.12 each on average. These counts move charge from anions to cations, so they compare only between sites with like neighbours, and to about 0.03 electron. In our tests an imbalance of under 0.2 electron followed the gradient poorly.", "At Ba, Zn1, Zn2 and Zn3, a coarser mesh of k-points may change the gradient by up to a quarter, or by 0.04 × 10²¹ V/m² where it is small."]}, "run_times": {"this_property": ["r²SCAN single point with electric field gradients, 2 runs (19 atoms): 26 s (7×7×7 k-mesh) and 43 s (9×9×9 k-mesh) on 16 vCPUs (Intel Xeon).", "r²SCAN single point (19 atoms, 7×7×7 k-mesh): 51 s on 16 vCPUs (Intel Xeon).", "Together these used 32 vCPU-minutes."]}}